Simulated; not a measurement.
{"formula": "La2Ni", "space_group": "C2/m", "property": "plasma frequency and Fermi velocity", "method": {"name": "r²SCAN", "program": "The DFT code and BoltzTraP2 26.3.1", "known_error": "In our tests on 28 metals, its plasma frequencies missed the measured ones by 13% in the median and were mostly too high, most of all in the magnets Fe and FeSn, at 1.7 and 2.6 times the measured."}, "notes": ["BoltzTraP2 interpolated the bands from 861 irreducible k-points. The sums over the Fermi surface are at 300 K, without spin–orbit coupling. The plasma frequency is Drude's, unscreened. All electrons are taken to have one mean free path λ, which isn't calculated. Correlations that make electrons heavier are left out.", "These are the figures of the magnetic order that is given, and can change much with that order."], "caution": "The crystal's structure or ground state is in some doubt; see the notes after the results.", "values": {"plasma_frequency_eV": 2.77, "rms_fermi_velocity_1e5_m_per_s": 3.02, "resistivity_times_mean_free_path_1e-16_ohm_m2": 21.4, "lowest_plasma_frequency_eV": 2.19, "highest_plasma_frequency_eV": 3.19, "resistivity_times_mean_free_path_along_best_axis_1e-16_ohm_m2": 17.0, "resistivity_times_mean_free_path_along_worst_axis_1e-16_ohm_m2": 31.6, "spin_polarisation_of_current_percent": -10}, "structure": {"cell": {"a": 12.914, "b": 3.843, "c": 8.581, "beta": 127.3}, "sites": [["La", "4i", 0.0855, 0, 0.3958], ["La", "4i", 0.3289, 0, 0.922], ["Ni", "4i", 0.3756, 0, 0.3135]], "relaxed_in": "r²SCAN", "starting_structure": "a calculated one from the Alexandria database"}, "ground_state": {"method": "r²SCAN", "program": "dft", "energy_above_hull_meV_per_atom": 17, "magnetic_order": "ferromagnetic", "kind_of_order_is_decided_in_this_method": false}, "notes_on_the_results": {"notes": ["The plasma frequency is 3.19 eV along b, 2.82 at 9° from the normal to the ab plane and 2.19 at 9° from a, with a root mean square of 2.77.", "The resistivity times λ is 17.0 × 10⁻¹⁶ Ω m² along b, 20.0 at 7° from the normal to the ab plane and 31.6 at 7° from a, with a harmonic mean of 21.4.", "The mean plasma frequency is 1.86 eV for the majority spin and 2.05 eV for the minority spin, which add in squares. In these sums the two spins have 0.46 and 0.45 states per eV and atom, with root-mean-square velocities of 2.85 and 3.19 × 10⁵ m/s. With one relaxation time, the current's spin polarisation is 10%, in favour of the minority spin.", "The remaining notes are on the crystal's structure and ground state.", "The magnetic order is undecided, since a rougher run with opposed spins, which are slight within the atomic spheres, ended near or below parallel spins and wasn't followed up. DFT often gives a metal weak moments that the real one lacks, so this one's may not be real."]}, "run_times": {"this_property": ["r²SCAN single point with band energies, 5 runs (6 atoms, 540 k-points, spin-polarised): from 37 s (bands at 326 k-points) to 72 s (bands at 861 k-points) on 16 vCPUs (AMD EPYC), summing to 4.2 min.", "BoltzTraP2, band interpolation and Boltzmann transport, 3 runs (6 atoms): from 4 s (11 bands, 128 irreducible k-points) to 8 s (12 bands, 861 irreducible k-points) on 4 vCPUs (AMD EPYC), summing to 17 s.", "Together these used 68 vCPU-minutes."]}}